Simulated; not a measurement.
{"formula": "BaNi5P2", "space_group": "Immm", "property": "Bader charges", "method": {"name": "r²SCAN, with Bader's analysis of the density", "program": "our DFT code", "known_error": "In our tests on over 100 crystals, our DFT code's and VASP's mean charges of an element differed by 0.01 e in the median, and by about 0.3 e at most, in perchlorates, where our DFT code's match a calculation with all the electrons."}, "notes": ["A Bader charge is not an oxidation state: in a salt it's usually smaller, and in an alloy it also counts how the atoms share the space.", "Our own script averages the atoms' charges, and gives any maximum of the density on a bond between two like atoms of a non-metal or metalloid to those atoms.", "Electrons between the atoms, as in an electride, count as an atom's unless the density has a maximum there."], "structure": {"cell": {"a": 3.728, "b": 6.467, "c": 9.697}, "sites": [["Ba", "2a", 0, 0, 0], ["Ni", "2d", 0.5, 0, 0.5], ["Ni", "8l", 0, 0.1851, 0.3242], ["P", "4j", 0.5, 0, 0.2743]], "relaxed_in": "r²SCAN", "starting_structure": "a calculated one from the Alexandria database"}, "values": {"mean_charges_e": {"Ba": 1.19, "Ni": 0.01, "P": -0.61}, "mean_basin_volumes_Å3": {"Ba": 22.7, "Ni": 12.9, "P": 14.7}}, "ground_state": {"method": "r²SCAN", "program": "our DFT code", "energy_above_hull_meV_per_atom": 116, "magnetic_order": "none"}, "run_times": {"this_property": ["Our DFT code, r²SCAN single point with Bader charges (8 atoms, 864 k-points): 80 s on 4 vCPUs (Intel Xeon)."]}}